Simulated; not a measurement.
{"formula": "Cr2Os3Ir3", "space_group": "Pm", "property": "plasma frequency and Fermi velocity", "method": {"name": "r²SCAN", "program": "The DFT code and BoltzTraP2 26.3.1", "known_error": "In our tests on 28 metals, its plasma frequencies missed the measured ones by 13% in the median and were mostly too high, most of all in the magnets Fe and FeSn, at 1.7 and 2.6 times the measured."}, "notes": ["BoltzTraP2 interpolated the bands from 11306 irreducible k-points. The sums over the Fermi surface are at 300 K, without spin–orbit coupling, averaged over magnetic domains. The plasma frequency is Drude's, unscreened. All electrons are taken to have one mean free path λ, which isn't calculated. Correlations that make electrons heavier are left out.", "These are the figures of the magnetic order that is given, and can change much with that order.", "The remaining notes are on the crystal's structure and ground state.", "r²SCAN puts the magnetic metals Cr, Fe and Co too low in energy beside many of their compounds, so one that has been made can seem unstable, most of all where that element is among its competing phases.", "r²SCAN can give a metal moments that are too large, or that the real one lacks, and can choose the wrong order."], "caution": "The crystal's structure or ground state is in some doubt; see the notes after the results.", "structure": {"cell": {"a": 5.394, "b": 4.27, "c": 5.415, "beta": 119.81}, "sites": [["Cr", "1a", 0, 0, 0], ["Cr", "1b", 0.3317, 0.5, 0.675], ["Os", "1a", 0.0038, 0, 0.5129], ["Os", "1a", 0.49, 0, 0.9966], ["Os", "1b", 0.8362, 0.5, 0.6768], ["Ir", "1a", 0.4949, 0, 0.5063], ["Ir", "1b", 0.3254, 0.5, 0.1648], ["Ir", "1b", 0.8305, 0.5, 0.1647]], "relaxed_in": "r²SCAN", "starting_structure": "a calculated one from the Open Quantum Materials Database"}, "values": {"plasma_frequency_eV": 3.7, "rms_fermi_velocity_1e5_m_per_s": 3.52, "resistivity_times_mean_free_path_1e-16_ohm_m2": 14.3, "lowest_plasma_frequency_eV": 3.47, "highest_plasma_frequency_eV": 3.97, "resistivity_times_mean_free_path_along_best_axis_1e-16_ohm_m2": 12.3, "resistivity_times_mean_free_path_along_worst_axis_1e-16_ohm_m2": 16.1}, "ground_state": {"method": "r²SCAN", "program": "dft", "energy_above_hull_meV_per_atom": 54, "magnetic_order": "antiferromagnetic", "kind_of_order_is_decided_in_this_method": false}, "notes_on_the_results": {"notes": ["The plasma frequency is 3.97 eV along a, 3.64 normal to the ab plane and 3.47 along b, with a root mean square of 3.70. On their own k-mesh, these sums have 0.57 states per eV and atom at the Fermi level.", "The resistivity times λ is 12.3 × 10⁻¹⁶ Ω m² along a, 14.9 normal to the ab plane and 16.1 along b, with a harmonic mean of 14.3.", "The remaining notes are on the crystal's structure and ground state.", "The magnetic order is undecided, since the lowest states are too close to rank with confidence."]}, "run_times": {"this_property": ["r²SCAN single point with band energies, 51 runs (16 atoms, 450 k-points, spin-polarised): from 80 s to 5.5 min (both of those: bands at 390 k-points) on 16 vCPUs, summing to 2.2 h.", "BoltzTraP2, band interpolation and Boltzmann transport, 3 runs (16 atoms, 30 bands): from 5 s (190 irreducible k-points) to 13 s (1,378 irreducible k-points) on 4 vCPUs (AMD EPYC), summing to 23 s.", "BoltzTraP2, band interpolation and Boltzmann transport, 2 runs (16 atoms, 30 bands): 35 s (4,036 irreducible k-points) and 5.0 min (11,306 irreducible k-points) on 32 vCPUs (AMD EPYC).", "Together these used 38 vCPU-hours."]}}